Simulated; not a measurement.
{"formula": "LaCO", "space_group": "C2/m", "property": "spin–orbit splittings at the band edges", "method": {"name": "r²SCAN with spin–orbit coupling", "program": "dft", "known_error": "In our tests on 11 semiconductors with no atom heavier than tellurium, r²SCAN's split-off energies were typically 5% under the measured ones (in Carrier and Wei, arXiv:cond-mat/0403409), while its gaps are usually too narrow, and its spin splittings have had only one test against measurement (Sakano et al., arXiv:1205.3005)."}, "notes": ["The bands, and so the gap, were made self-consistent with spin–orbit coupling, with no atom moved.", "The crystal has an inversion, which with time reversal keeps every level twofold, so no band's spins are split.", "Coordinates of k are in the reciprocal axes of the conventional cell.", "The remaining notes are on the crystal's structure and ground state.", "The gap in r²SCAN is typically 20 to 30% too narrow, by our tests."], "values": {"r²SCAN_gap_without_the_coupling_eV": 3.39, "r²SCAN_gap_with_the_coupling_eV": 3.4, "valence_top_at": "zone-boundary point k = (0, 0, 0.5)", "conduction_bottom_at": "zone-boundary point k = (0, 0, 0.5)", "valence_spin_splitting_meV": 0, "valence_spin_splitting_coefficient_α_eV_Å": 0, "conduction_spin_splitting_meV": 0, "conduction_spin_splitting_coefficient_α_eV_Å": 0}, "structure": {"cell": {"a": 7.087, "b": 4.003, "c": 7.351, "beta": 95.47}, "sites": [["La", "4i", 0.184, 0, 0.2077], ["C", "4i", 0.4594, 0, 0.5718], ["O", "4i", 0.1524, 0, 0.8794]], "relaxed_in": "r²SCAN", "starting_structure": "a calculated one from the Materials Project"}, "ground_state": {"method": "r²SCAN", "program": "dft", "energy_above_hull_meV_per_atom": 34, "magnetic_order": "none"}, "notes_on_the_results": {"notes": ["Without the coupling, neither edge is a threefold level that lies clear of the other bands, so no split-off energy is given."]}, "run_times": {"this_property": ["r²SCAN+SOC single point with band energies (6 atoms, 96 k-points, with a search for the band edges): 16 s on 16 vCPUs (AMD EPYC)."]}}